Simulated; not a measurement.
{"formula": "Sc12AgAl3", "space_group": "P4/mmm", "property": "a calculation that gave no result", "of": {"calculation": "magnetocrystalline anisotropy", "settings": {"functional": "r2SCAN", "self-consistent": false}}, "method": {"name": "magnetocrystalline anisotropy, for the crystal as relaxed in r²SCAN", "program": "dft"}, "notes": ["The remaining notes are on the crystal's structure and ground state.", "r²SCAN can give a metal moments that are too large, or that the real one lacks, and can choose the wrong order."], "structure": {"cell": {"a": 4.429, "c": 17.876}, "sites": [["Sc", "1a", 0, 0, 0], ["Sc", "1b", 0, 0, 0.5], ["Sc", "2g", 0, 0, 0.2501], ["Sc", "4i", 0, 0.5, 0.1272], ["Sc", "4i", 0, 0.5, 0.3757], ["Ag", "1c", 0.5, 0.5, 0], ["Al", "1d", 0.5, 0.5, 0.5], ["Al", "2h", 0.5, 0.5, 0.2503]], "relaxed_in": "r²SCAN", "starting_structure": "a calculated one from the Alexandria database"}, "ground_state": {"method": "r²SCAN", "program": "dft", "energy_above_hull_meV_per_atom": 56, "magnetic_order": "ferromagnetic"}, "notes_on_the_results": {"notes": ["The anisotropy is not settled, since the spins' response to spin–orbit coupling could not be solved."]}, "run_times": {"this_calculation": ["r²SCAN single point with force-theorem magnetic anisotropy, stopped by an error (16 atoms, 144 k-points, spin-polarised): 52 s on 16 vCPUs (Intel Xeon)."]}}